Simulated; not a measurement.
{"guest": "F", "face": "NiSi(111)", "about": "F on the face and between the atoms under it. That bears on whether it gathers at the face of a growing film of NiSi, or is buried in it. The face was cut from the crystal with a = 5.16, b = 3.36, c = 5.60 Å, with Ni and Si outermost.", "coverage": "4 F atoms in the cell, or 5.2 on each nm². One goes under the face while the others stay on their sites.", "method": "Plane-wave PAW DFT in VASP 6.6.1, with its usual datasets at 450 eV. rev-vdW-DF2 made the structures, from the proposals of the learned potential PET-MAD. RPBE, BEEF-vdW and r²SCAN+rVV10 are single points on those, with all lengths scaled to each one's own lattice. The face is an ideal one, in a small cell with no other defect, and energies are electronic unless they say otherwise. The slab is Ni36Si40, 10.7 Å thick with its lowest 26 atoms held, in a cell of 0.77 nm² by 24.3 Å. Its k-mesh is 2×3 shifted for structures and 4×5 shifted for energies, which are extrapolated from a Gaussian smearing of 0.2 eV, and have a dipole correction. The slab's runs have no spin, and each state was tested for a magnet from one start in rev-vdW-DF2. As the clean slab relaxed, an atom moved by 0.33 Å from the ideal cut. Against rev-vdW-DF2's, lengths are +1.0% in RPBE, +0.5% in BEEF-vdW, -0.8% in r²SCAN+rVV10. A depth is measured from the surface that a ball of radius 4 Å traces as it rolls over the film's nuclei. An atom is on the face where that is negative, shallow down to 2.15 Å, and deep from there to 4.3 Å.", "search": "PET-MAD relaxed 64 layers on the lone atom's sites, and DFT 2 of them. The layer is the lowest whose atoms all stay apart and on the face. The atom that goes under is PET-MAD's most weakly bound, among those whose removal moves no other by over 0.9 Å, if there are any. PET-MAD relaxed 480 starts of that atom, on the face and under it, and found 75 minima that leave the other atoms on their sites. DFT relaxed the lowest few of each zone, and also started in up to three shallow holes where PET-MAD has no minimum. A zone's state is the lowest that ended there. Any structure in which whole planes of the film had slid was set aside, even if lower, since these values are for the unfaulted film. PET-MAD then tried 30 bands between near minima, and 48 pushes of the atom. A top is the highest saddle that DFT converged on the lowest route that was found between two states, and was followed down on both sides. A route may begin at any site on the face whose depth is less than −0.8 Å, since moves along the face are taken to be easier. A lower state or route may exist, and a hop this near the face needn't have the bulk's barrier. Last, as a test, each buried state with a film atom over 0.6 Å off its clean site was shaken at random, by about 0.08 Å an atom, and relaxed again. One such shake can miss an unstable state.", "known_errors": ["Our check against measurements, mostly quoted ones, had only lone atoms in pure metals, with no halogen and only two on a lattice site. It added the interstitials' zero-point energies. For the deepest H's energy against the enthalpy of solution in the bulk, in 14 cases (H), rev-vdW-DF2 was off by a mean 0.11 eV (24% of their mean size), and by 21% in the changes between them, which met our mark. The first figure is 42% in RPBE, 52% in BEEF-vdW and 23% in r²SCAN+rVV10. For the face's state against the deepest, beside the enthalpy of segregation, in 15 cases (C, S, Si and H), rev-vdW-DF2 was off by a mean 0.29 eV (23% of their mean size), and by 56% in the changes between them, which missed our mark. The first figure is 25% in RPBE, 25% in BEEF-vdW and 30% in r²SCAN+rVV10. Those on a lattice site were off by 0.70 eV (50%) and 0.75 eV (79%), against measurements that we had marked beforehand as weak.", "For the barriers against measured ones, most of which are of diffusion in the bulk and were set beside the inner hop's, in 15 cases (C, H, N and O), rev-vdW-DF2 was off by a mean 0.24 eV (18% of their mean size), and by 34% in the changes between them, which missed our mark. The first figure is 17% in RPBE, 19% in BEEF-vdW and 19% in r²SCAN+rVV10.", "In random samples, the differences between a case's states and tops moved by a mean 0.01 eV (1% of their mean size) and at most 0.10 eV, in 174 cases, with two more k-points each way in rev-vdW-DF2. Lone atoms' formation energies then moved by a mean 0.01 eV (1% of their mean size) and at most 0.14 eV, in 171 cases. The Bader charges' grid wasn't tested.", "Our DFT code, a second code with its own datasets, differed on the energies between states and tops by a mean 0.02 eV (1% of their mean size) and at most 0.14 eV, in 122 cases, and in r²SCAN+rVV10 by a mean 0.02 eV (1% of their mean size) and at most 0.15 eV, in 122 cases. It didn't repeat the formation energies.", "On lattice sites, a larger slab moved those differences in rev-vdW-DF2 by a mean 0.11 eV (13% of their mean size) and at most 0.53 eV, in 18 cases, and the formation energies by a mean 0.09 eV (5% of their mean size) and at most 0.59 eV, in 20 cases.", "Between the atoms, a larger slab moved those differences in rev-vdW-DF2 by a mean 0.08 eV (4% of their mean size) and at most 0.37 eV, in 9 cases, and the formation energies by a mean 0.05 eV (4% of their mean size) and at most 0.20 eV, in 9 cases.", "With three times the starts, on the same potential, 1 of 119 states and 1 of 15 tops were new or over 0.05 eV lower."], "states": {"on the face": {"mean_formation_energy_eV": {"from": "HF less ½ H2, in the gas", "rev-vdW-DF2": -1.6, "RPBE": -1.38, "BEEF-vdW": -1.57, "r²SCAN+rVV10": -1.78, "range": "0.40 eV, 25% of their mean size", "signs": "agree"}, "in_rev-vdW-DF2": {"depth_Å": -1.63, "height_over_the_clean_face's_outermost_atoms_Å": 1.43, "nearest_neighbours_Å": {"Si": [1.64]}, "nearest_other_guest_Å": 3.31, "bader_charge_e": -0.84, "largest_move_of_a_film_atom_Å": 0.3, "strain_energy_of_the_film_without_its_guests_on_the_structures_mesh_eV": 0.56, "wavenumbers_cm-1": "96 137 602", "it_and_its_neighbours_Å": "F 0.00 0.00 1.43; Si -0.34 -0.43 -0.10; F -3.10 1.15 1.63; F 4.83 3.80 1.44; F 2.21 -2.65 1.63"}}, "shallow": {"energy_over_that_on_the_face_eV": {"rev-vdW-DF2": 3.94, "RPBE": 4.03, "BEEF-vdW": 3.95, "r²SCAN+rVV10": 4.11, "range": "0.17 eV, 4% of their mean size", "signs": "agree"}, "in_rev-vdW-DF2": {"depth_Å": 1.94, "height_over_the_clean_face's_outermost_atoms_Å": -2.46, "nearest_neighbours_Å": {"Si": [1.72], "Ni": [2.12]}, "nearest_other_guest_Å": 4.48, "bader_charge_e": -0.9, "largest_move_of_a_film_atom_Å": 0.85, "strain_energy_of_the_film_without_its_guests_on_the_structures_mesh_eV": 2.61, "wavenumbers_cm-1": "206 297 452", "it_and_its_neighbours_Å": "F 0.00 0.00 -2.46; Si 1.11 0.91 -3.41; Ni -1.30 0.71 -0.95; F -0.41 -0.95 1.90; F -2.87 1.85 1.72; F 4.57 3.14 1.62"}}, "deep": {"energy_over_that_on_the_face_eV": {"rev-vdW-DF2": 3.57, "RPBE": 3.68, "BEEF-vdW": 3.6, "r²SCAN+rVV10": 3.68, "range": "0.11 eV, 3% of their mean size", "signs": "agree"}, "in_rev-vdW-DF2": {"depth_Å": 3.0, "height_over_the_clean_face's_outermost_atoms_Å": -3.61, "nearest_neighbours_Å": {"Si": [1.72], "Ni": [2.08, 2.1]}, "nearest_other_guest_Å": 5.72, "bader_charge_e": -0.88, "largest_move_of_a_film_atom_Å": 1.13, "strain_energy_of_the_film_without_its_guests_on_the_structures_mesh_eV": 2.23, "wavenumbers_cm-1": "162 263 493", "it_and_its_neighbours_Å": "F 0.00 0.00 -3.61; Si 0.45 0.69 -2.10; Ni -1.46 -1.40 -4.08; Ni 0.42 0.14 -5.66; F -0.99 -1.14 1.90; F -3.31 1.55 1.67; F 4.07 2.89 1.60"}}}, "barriers": {"rates": "By transition-state theory for one atom, at kT/h over the highest in free energy of the top and the two states, with no tunnelling or count of equivalent paths. Only that atom vibrates, harmonically and as in rev-vdW-DF2, with modes under 50 cm⁻¹ raised to that. At a top it has the two modes across its own motion.", "°C": [200, 300, 400], "from the face to the shallow state": {"route": "PET-MAD's route has 2 saddles, of which DFT tried the highest 1. DFT tried the tops of 3 routes.", "inward": {"barrier_eV": {"rev-vdW-DF2": 4.14, "RPBE": 4.23, "BEEF-vdW": 4.17, "r²SCAN+rVV10": 4.47, "range": "0.33 eV, 8% of their mean size"}, "rev-vdW-DF2_zero_point_change_to_the_top_eV": -0.01, "rev-vdW-DF2_prefactor_at_300_°C_per_s": "1.9e+12", "log10_rate_constant_per_s": {"rev-vdW-DF2": [-31.7, -24.0, -18.6], "RPBE": [-32.8, -24.9, -19.4], "BEEF-vdW": [-32.1, -24.3, -18.9], "r²SCAN+rVV10": [-35.3, -27.0, -21.2], "range": [3.6, 3.0, 2.6]}}, "outward": {"barrier_eV": {"rev-vdW-DF2": 0.2, "RPBE": 0.2, "BEEF-vdW": 0.22, "r²SCAN+rVV10": 0.36, "range": "0.16 eV, 65% of their mean size"}, "rev-vdW-DF2_zero_point_change_to_the_top_eV": -0.01, "rev-vdW-DF2_prefactor_at_300_°C_per_s": "5.6e+12", "log10_rate_constant_per_s": {"rev-vdW-DF2": [10.8, 11.1, 11.4], "RPBE": [10.7, 11.1, 11.4], "BEEF-vdW": [10.5, 10.9, 11.2], "r²SCAN+rVV10": [9.1, 9.7, 10.2], "range": [1.7, 1.4, 1.2]}}, "top_in_rev-vdW-DF2": {"depth_Å": 0.17, "height_over_the_clean_face's_outermost_atoms_Å": -0.96, "nearest_neighbours_Å": {"Ni": [1.9, 1.91], "Si": [2.33]}, "nearest_other_guest_Å": 3.72, "bader_charge_e": -0.76, "largest_move_of_a_film_atom_Å": 1.23, "strain_energy_of_the_film_without_its_guests_on_the_structures_mesh_eV": 2.42, "wavenumbers_cm-1": "215 535", "it_and_its_neighbours_Å": "F 0.00 0.00 -0.96; Ni -1.84 0.32 -0.65; Ni 1.30 -1.29 -1.53; Si 0.45 0.27 -3.23; F -1.19 -1.59 2.19; F -3.57 1.55 1.83; F 4.03 2.83 1.53"}, "minima_on_its_two_sides_in_rev-vdW-DF2": {"outer": {"is": "with a further guest on another site", "depth_Å": -1.64, "eV_against_the_top_on_the_structures_mesh": -3.16}, "inner": {"is": "shallow", "depth_Å": 0.86, "eV_against_the_top_on_the_structures_mesh": -0.25}}}, "from the shallow state to the deep state": {"route": "PET-MAD's route has 1 saddle. DFT tried the tops of 3 routes.", "inward": {"barrier_eV": {"rev-vdW-DF2": 0.4, "RPBE": 0.45, "BEEF-vdW": 0.49, "r²SCAN+rVV10": 0.48, "range": "0.09 eV, 20% of their mean size"}, "rev-vdW-DF2_zero_point_change_to_the_top_eV": -0.01, "rev-vdW-DF2_prefactor_at_300_°C_per_s": "5.2e+12", "log10_rate_constant_per_s": {"rev-vdW-DF2": [8.5, 9.3, 9.8], "RPBE": [8.0, 8.9, 9.5], "BEEF-vdW": [7.6, 8.5, 9.1], "r²SCAN+rVV10": [7.7, 8.6, 9.3], "range": [0.9, 0.8, 0.7]}}, "outward": {"barrier_eV": {"rev-vdW-DF2": 0.77, "RPBE": 0.8, "BEEF-vdW": 0.84, "r²SCAN+rVV10": 0.91, "range": "0.14 eV, 17% of their mean size"}, "rev-vdW-DF2_zero_point_change_to_the_top_eV": -0.01, "rev-vdW-DF2_prefactor_at_300_°C_per_s": "4.1e+12", "log10_rate_constant_per_s": {"rev-vdW-DF2": [4.5, 5.9, 6.9], "RPBE": [4.2, 5.7, 6.7], "BEEF-vdW": [3.8, 5.3, 6.4], "r²SCAN+rVV10": [3.0, 4.7, 5.9], "range": [1.5, 1.2, 1.0]}}, "top_in_rev-vdW-DF2": {"depth_Å": 2.68, "height_over_the_clean_face's_outermost_atoms_Å": -3.07, "nearest_neighbours_Å": {"Si": [1.71], "Ni": [1.9]}, "nearest_other_guest_Å": 4.96, "bader_charge_e": -0.9, "largest_move_of_a_film_atom_Å": 0.74, "strain_energy_of_the_film_without_its_guests_on_the_structures_mesh_eV": 2.06, "wavenumbers_cm-1": "232 550", "it_and_its_neighbours_Å": "F 0.00 0.00 -3.07; Si 1.49 0.77 -2.72; Ni -0.54 -1.42 -4.22; F 0.22 -0.96 1.79; F -2.17 1.78 1.63; F -4.95 3.02 1.67"}, "minima_on_its_two_sides_in_rev-vdW-DF2": {"outer": {"is": "shallow", "depth_Å": 1.88, "eV_against_the_top_on_the_structures_mesh": -0.43}, "inner": {"is": "deep", "depth_Å": 3.0, "eV_against_the_top_on_the_structures_mesh": -0.78}}}}, "doubts": ["Some of these results are doubtful; see the notes after them."], "notes_on_the_results": {"doubts": ["The shallow state isn't the lowest that was found. A structure with a further guest on another site lies 0.05 eV lower, in rev-vdW-DF2 on the structures' mesh, and such structures weren't sought for themselves.", "The top before the shallow state has a whole plane of the film shifted sideways by 0.3 Å, so its energy may depend on the slab's size."]}, "run_times": ["rev-vdW-DF2 single points on a crystal at several volumes in VASP (8 atoms): 1,259 s on 16 vCPUs (AMD EPYC).", "RPBE single points on a crystal at several volumes in VASP (8 atoms): 200 s on 16 vCPUs (AMD EPYC).", "BEEF-vdW single points on a crystal at several volumes in VASP (8 atoms): 592 s on 16 vCPUs (AMD EPYC).", "r²SCAN+rVV10 single points on a crystal at several volumes in VASP (8 atoms): 719 s on 16 vCPUs (AMD EPYC).", "a search with the learned potential PET-MAD, 9 runs (76 to 80 atoms): 17 to 2,179 s each on 16 vCPUs (AMD EPYC, Intel Xeon).", "rev-vdW-DF2 relaxation of a slab in VASP, with the learned potential PET-MAD choosing the steps, 21 runs (76 to 80 atoms): 446 to 2,544 s each on 16 vCPUs (AMD EPYC, Intel Xeon).", "rev-vdW-DF2 single point on a slab in VASP, with Bader's charges by critic2, 8 runs (76 to 80 atoms): 839 to 1,125 s each on 16 vCPUs (AMD EPYC).", "RPBE, BEEF-vdW and r²SCAN+rVV10 single points on a slab in VASP, 6 runs (76 to 80 atoms): 3,671 to 4,887 s each on 16 vCPUs (AMD EPYC).", "rev-vdW-DF2 test for spin in VASP (76 atoms): 4,757 s on 16 vCPUs (AMD EPYC).", "rev-vdW-DF2 test for spin, force constants of a guest, and single point without it in VASP, 5 runs (80 atoms): 1,123 to 2,378 s each on 16 vCPUs (AMD EPYC, Intel Xeon).", "rev-vdW-DF2 search for a saddle in VASP, with the learned potential PET-MAD choosing the steps, 7 runs (80 atoms): 1,143 to 1,916 s each on 16 vCPUs (AMD EPYC).", "rev-vdW-DF2 relaxations from a saddle's two sides in VASP, with the learned potential PET-MAD choosing the steps, 2 runs (80 atoms): 2,328 to 3,360 s each on 16 vCPUs (AMD EPYC, Intel Xeon).", "rev-vdW-DF2 band between two minima in VASP, with the learned potential PET-MAD choosing the steps, 2 runs (80 atoms): 4,041 to 10,083 s each on 32 vCPUs (AMD EPYC).", "rev-vdW-DF2 relaxation of a molecule, and its single points in four functionals, in VASP, 2 runs (2 atoms): 132 to 278 s each on 16 vCPUs (AMD EPYC, Intel Xeon)."]}